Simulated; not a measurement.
{"formula": "NaLa(SO4)2", "space_group": "P-1", "property": "infrared spectrum", "method": {"name": "r²SCAN, from the harmonic vibrations at Γ and the Born charges", "program": "dft", "known_error": "In our tests of r²SCAN on 200 measured infrared and Raman lines of 41 crystals, half of the frequencies were within 1.6% and nine in ten within 7%, soft ones worst, but no intensity was compared with a measurement."}, "notes": ["By symmetry, the optical modes are 36Ag, seen in Raman spectra alone; and 33Au, seen in infrared spectra alone.", "Only a few kinds of bond are examined in naming a mode's motion, so it may also stretch others.", "The lines are at their harmonic, transverse frequencies. Stability away from Γ wasn't calculated. Intensities are areas, averaged over directions and for a mole of the formula as it's written. A relative one has the largest as 100, and is null where symmetry forbids the line. Only the main shares of the kinetic energy are given.", "The remaining notes are on the crystal's structure and ground state.", "The gap in r²SCAN is typically 20 to 30% too narrow, by our tests."], "caution": "Some of these results are doubtful; see the notes after them.", "values": {"infrared_active_lines": 33, "strongest_line_cm-1": 1162, "its_intensity_km_per_mol": 1370, "total_intensity_km_per_mol": 7543, "highest_polar_longitudinal_frequency_cm-1": 1253, "lines": [{"frequency_cm-1": 79, "symmetry": "Ag", "relative_intensity": null, "raman_active": true, "kinetic_energy": "O 48%, La 31%"}, {"frequency_cm-1": 89, "symmetry": "Ag", "relative_intensity": null, "raman_active": true, "kinetic_energy": "La 69%, O 20%"}, {"frequency_cm-1": 93, "symmetry": "Ag", "relative_intensity": null, "raman_active": true, "kinetic_energy": "O 59%, La 26%"}, {"frequency_cm-1": 94, "symmetry": "Au", "relative_intensity": 3, "raman_active": false, "kinetic_energy": "Na 80%"}, {"frequency_cm-1": 101, "symmetry": "Ag", "relative_intensity": null, "raman_active": true, "kinetic_energy": "La 40%, Na 29%, O 23%"}, {"frequency_cm-1": 109, "symmetry": "Ag", "relative_intensity": null, "raman_active": true, "kinetic_energy": "Na 50%, O 35%"}, {"frequency_cm-1": 117, "symmetry": "Au", "relative_intensity": 0, "raman_active": false, "kinetic_energy": "O 40%, Na 31%, La 18%"}, {"frequency_cm-1": 122, "symmetry": "Au", "relative_intensity": 2, "raman_active": false, "kinetic_energy": "O 76%", "motion": "turns SO₄ groups"}, {"frequency_cm-1": 124, "symmetry": "Ag", "relative_intensity": null, "raman_active": true, "kinetic_energy": "O 45%, Na 25%, S 15%"}, {"frequency_cm-1": 127, "symmetry": "Ag", "relative_intensity": null, "raman_active": true, "kinetic_energy": "O 42%, La 36%"}, {"frequency_cm-1": 130, "symmetry": "Ag", "relative_intensity": null, "raman_active": true, "kinetic_energy": "Na 46%, O 42%"}, {"frequency_cm-1": 130, "symmetry": "Au", "relative_intensity": 11, "raman_active": false, "kinetic_energy": "O 45%, La 24%, Na 16%"}, {"frequency_cm-1": 133, "symmetry": "Au", "relative_intensity": 2, "raman_active": false, "kinetic_energy": "Na 44%, O 26%, La 19%"}, {"frequency_cm-1": 139, "symmetry": "Ag", "relative_intensity": null, "raman_active": true, "kinetic_energy": "O 63%, La 18%"}, {"frequency_cm-1": 147, "symmetry": "Au", "relative_intensity": 23, "raman_active": false, "kinetic_energy": "O 43%, La 31%"}, {"frequency_cm-1": 150, "symmetry": "Ag", "relative_intensity": null, "raman_active": true, "kinetic_energy": "O 52%, Na 24%, S 18%"}, {"frequency_cm-1": 160, "symmetry": "Au", "relative_intensity": 4, "raman_active": false, "kinetic_energy": "O 57%, S 17%, La 16%", "motion": "shifts SO₄ groups"}, {"frequency_cm-1": 167, "symmetry": "Ag", "relative_intensity": null, "raman_active": true, "kinetic_energy": "O 70%, La 18%", "motion": "turns SO₄ groups"}, {"frequency_cm-1": 170, "symmetry": "Au", "relative_intensity": 2, "raman_active": false, "kinetic_energy": "O 73%"}, {"frequency_cm-1": 175, "symmetry": "Au", "relative_intensity": 9, "raman_active": false, "kinetic_energy": "O 51%, La 20%"}, {"frequency_cm-1": 179, "symmetry": "Ag", "relative_intensity": null, "raman_active": true, "kinetic_energy": "O 63%, S 20%", "motion": "shifts SO₄ groups"}, {"frequency_cm-1": 186, "symmetry": "Ag", "relative_intensity": null, "raman_active": true, "kinetic_energy": "O 56%, Na 31%"}, {"frequency_cm-1": 186, "symmetry": "Au", "relative_intensity": 26, "raman_active": false, "kinetic_energy": "O 53%, Na 22%", "motion": "stretches La–O"}, {"frequency_cm-1": 189, "symmetry": "Au", "relative_intensity": 4, "raman_active": false, "kinetic_energy": "O 68%, Na 17%"}, {"frequency_cm-1": 190, "symmetry": "Ag", "relative_intensity": null, "raman_active": true, "kinetic_energy": "O 65%, S 17%, Na 15%"}, {"frequency_cm-1": 204, "symmetry": "Au", "relative_intensity": 0, "raman_active": false, "kinetic_energy": "O 90%", "motion": "turns SO₄ groups"}, {"frequency_cm-1": 206, "symmetry": "Ag", "relative_intensity": null, "raman_active": true, "kinetic_energy": "O 68%, S 21%", "motion": "shifts SO₄ groups"}, {"frequency_cm-1": 212, "symmetry": "Au", "relative_intensity": 2, "raman_active": false, "kinetic_energy": "O 91%", "motion": "turns SO₄ groups"}, {"frequency_cm-1": 212, "symmetry": "Ag", "relative_intensity": null, "raman_active": true, "kinetic_energy": "O 69%, S 18%", "motion": "shifts SO₄ groups"}, {"frequency_cm-1": 220, "symmetry": "Ag", "relative_intensity": null, "raman_active": true, "kinetic_energy": "O 88%", "motion": "turns SO₄ groups"}, {"frequency_cm-1": 221, "symmetry": "Au", "relative_intensity": 3, "raman_active": false, "kinetic_energy": "O 86%", "motion": "turns SO₄ groups"}, {"frequency_cm-1": 232, "symmetry": "Ag", "relative_intensity": null, "raman_active": true, "kinetic_energy": "O 92%", "motion": "turns SO₄ groups"}, {"frequency_cm-1": 236, "symmetry": "Au", "relative_intensity": 4, "raman_active": false, "kinetic_energy": "O 89%", "motion": "turns SO₄ groups"}, {"frequency_cm-1": 407, "symmetry": "Au", "relative_intensity": 0, "raman_active": false, "kinetic_energy": "O 100%", "motion": "bends SO₄ groups"}, {"frequency_cm-1": 407, "symmetry": "Ag", "relative_intensity": null, "raman_active": true, "kinetic_energy": "O 100%", "motion": "bends SO₄ groups"}, {"frequency_cm-1": 435, "symmetry": "Au", "relative_intensity": 1, "raman_active": false, "kinetic_energy": "O 99%", "motion": "bends SO₄ groups"}, {"frequency_cm-1": 442, "symmetry": "Ag", "relative_intensity": null, "raman_active": true, "kinetic_energy": "O 100%", "motion": "bends SO₄ groups"}, {"frequency_cm-1": 465, "symmetry": "Au", "relative_intensity": 0, "raman_active": false, "kinetic_energy": "O 99%", "motion": "bends SO₄ groups"}, {"frequency_cm-1": 470, "symmetry": "Ag", "relative_intensity": null, "raman_active": true, "kinetic_energy": "O 100%", "motion": "bends SO₄ groups"}, {"frequency_cm-1": 519, "symmetry": "Ag", "relative_intensity": null, "raman_active": true, "kinetic_energy": "O 99%", "motion": "bends SO₄ groups"}, {"frequency_cm-1": 523, "symmetry": "Au", "relative_intensity": 0, "raman_active": false, "kinetic_energy": "O 99%", "motion": "bends SO₄ groups"}, {"frequency_cm-1": 575, "symmetry": "Au", "relative_intensity": 11, "raman_active": false, "kinetic_energy": "O 77%, S 23%", "motion": "bends SO₄ groups"}, {"frequency_cm-1": 583, "symmetry": "Ag", "relative_intensity": null, "raman_active": true, "kinetic_energy": "O 78%, S 22%", "motion": "bends SO₄ groups"}, {"frequency_cm-1": 589, "symmetry": "Au", "relative_intensity": 6, "raman_active": false, "kinetic_energy": "O 78%, S 22%", "motion": "bends SO₄ groups"}, {"frequency_cm-1": 596, "symmetry": "Ag", "relative_intensity": null, "raman_active": true, "kinetic_energy": "O 81%, S 19%", "motion": "bends SO₄ groups"}, {"frequency_cm-1": 598, "symmetry": "Au", "relative_intensity": 1, "raman_active": false, "kinetic_energy": "O 81%, S 18%", "motion": "bends SO₄ groups"}, {"frequency_cm-1": 602, "symmetry": "Ag", "relative_intensity": null, "raman_active": true, "kinetic_energy": "O 79%, S 21%", "motion": "bends SO₄ groups"}, {"frequency_cm-1": 619, "symmetry": "Au", "relative_intensity": 9, "raman_active": false, "kinetic_energy": "O 76%, S 24%", "motion": "bends SO₄ groups"}, {"frequency_cm-1": 622, "symmetry": "Ag", "relative_intensity": null, "raman_active": true, "kinetic_energy": "O 78%, S 21%", "motion": "bends SO₄ groups"}, {"frequency_cm-1": 641, "symmetry": "Au", "relative_intensity": 12, "raman_active": false, "kinetic_energy": "O 75%, S 24%", "motion": "bends SO₄ groups"}, {"frequency_cm-1": 644, "symmetry": "Ag", "relative_intensity": null, "raman_active": true, "kinetic_energy": "O 76%, S 23%", "motion": "bends SO₄ groups"}, {"frequency_cm-1": 656, "symmetry": "Ag", "relative_intensity": null, "raman_active": true, "kinetic_energy": "O 74%, S 25%", "motion": "bends SO₄ groups"}, {"frequency_cm-1": 656, "symmetry": "Au", "relative_intensity": 12, "raman_active": false, "kinetic_energy": "O 74%, S 25%", "motion": "bends SO₄ groups"}, {"frequency_cm-1": 983, "symmetry": "Au", "relative_intensity": 4, "raman_active": false, "kinetic_energy": "O 98%", "motion": "stretches S–O symmetrically"}, {"frequency_cm-1": 987, "symmetry": "Ag", "relative_intensity": null, "raman_active": true, "kinetic_energy": "O 99%", "motion": "stretches S–O symmetrically"}, {"frequency_cm-1": 989, "symmetry": "Au", "relative_intensity": 22, "raman_active": false, "kinetic_energy": "O 90%", "motion": "stretches S–O"}, {"frequency_cm-1": 1003, "symmetry": "Ag", "relative_intensity": null, "raman_active": true, "kinetic_energy": "O 97%", "motion": "stretches S–O symmetrically"}, {"frequency_cm-1": 1044, "symmetry": "Au", "relative_intensity": 58, "raman_active": false, "kinetic_energy": "O 67%, S 33%", "motion": "stretches S–O antisymmetrically"}, {"frequency_cm-1": 1065, "symmetry": "Ag", "relative_intensity": null, "raman_active": true, "kinetic_energy": "O 61%, S 39%", "motion": "stretches S–O antisymmetrically"}, {"frequency_cm-1": 1066, "symmetry": "Au", "relative_intensity": 94, "raman_active": false, "kinetic_energy": "O 58%, S 42%", "motion": "stretches S–O antisymmetrically"}, {"frequency_cm-1": 1084, "symmetry": "Ag", "relative_intensity": null, "raman_active": true, "kinetic_energy": "O 58%, S 42%", "motion": "stretches S–O antisymmetrically"}, {"frequency_cm-1": 1109, "symmetry": "Au", "relative_intensity": 45, "raman_active": false, "kinetic_energy": "O 56%, S 44%", "motion": "stretches S–O antisymmetrically"}, {"frequency_cm-1": 1123, "symmetry": "Ag", "relative_intensity": null, "raman_active": true, "kinetic_energy": "O 56%, S 44%", "motion": "stretches S–O antisymmetrically"}, {"frequency_cm-1": 1131, "symmetry": "Ag", "relative_intensity": null, "raman_active": true, "kinetic_energy": "O 55%, S 45%", "motion": "stretches S–O antisymmetrically"}, {"frequency_cm-1": 1147, "symmetry": "Au", "relative_intensity": 56, "raman_active": false, "kinetic_energy": "O 56%, S 44%", "motion": "stretches S–O antisymmetrically"}, {"frequency_cm-1": 1151, "symmetry": "Ag", "relative_intensity": null, "raman_active": true, "kinetic_energy": "O 54%, S 46%", "motion": "stretches S–O antisymmetrically"}, {"frequency_cm-1": 1162, "symmetry": "Au", "relative_intensity": 100, "raman_active": false, "kinetic_energy": "O 55%, S 45%", "motion": "stretches S–O antisymmetrically"}, {"frequency_cm-1": 1172, "symmetry": "Ag", "relative_intensity": null, "raman_active": true, "kinetic_energy": "O 55%, S 45%", "motion": "stretches S–O antisymmetrically"}, {"frequency_cm-1": 1174, "symmetry": "Au", "relative_intensity": 22, "raman_active": false, "kinetic_energy": "O 56%, S 44%", "motion": "stretches S–O antisymmetrically"}]}, "structure": {"cell": {"a": 6.449, "b": 6.757, "c": 7.083, "alpha": 87.47, "beta": 88.37, "gamma": 77.68}, "sites": [["Na", "2i", 0.0812, 0.211, 0.1514], ["La", "2i", 0.3787, 0.2719, 0.6769], ["S", "2i", 0.1219, 0.7018, 0.3382], ["S", "2i", 0.3953, 0.8003, 0.8241], ["O", "2i", 0.013, 0.6224, 0.186], ["O", "2i", 0.0389, 0.2374, 0.5106], ["O", "2i", 0.2208, 0.8699, 0.2703], ["O", "2i", 0.2291, 0.9786, 0.8718], ["O", "2i", 0.3037, 0.542, 0.4087], ["O", "2i", 0.2965, 0.6273, 0.7967], ["O", "2i", 0.4398, 0.2515, 0.0313], ["O", "2i", 0.5019, 0.1365, 0.3548]], "relaxed_in": "r²SCAN", "starting_structure": "a calculated one from the Materials Project"}, "ground_state": {"method": "r²SCAN", "program": "dft", "energy_above_hull_meV_per_atom": 0, "magnetic_order": "none"}, "notes_on_the_results": {"notes": ["The second strongest line, at 1066 cm⁻¹, is 94% as strong as the strongest, so a small error could make them change places.", "The Born charges, as means over directions and each element's atoms, are 1.21 for Na, 4.27 for La, 3.61 for S and −1.59 for O. A line's dipole needn't follow from the mean Born charges, since their principal values run from 2.67 to 4.63 for S and from −2.96 to −0.80 for O.", "The remaining notes are on the crystal's structure and ground state.", "Learned potentials relaxed some other structures of this formula and put them higher, and DFT didn't calculate them, so one may still be lower."]}, "run_times": {"this_property": ["r²SCAN DFPT Γ-point phonons, permittivity and Born charges with their ground state (24 atoms, 36 k-points, further k-points of its own for the field's response): 53 s on 16 vCPUs (AMD EPYC)."]}}